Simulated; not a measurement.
{"formula": "Ta2InC", "space_group": "P6_3/mmc", "property": "optical response and colour of a metal", "method": {"name": "r²SCAN", "program": "dft", "known_error": "In our tests on 21 metals, its reflectance near 633 nm missed the measured one by 4 percentage points in the median, but by 19 to 28 in copper, TiN and AuAl₂, and in an earlier test by 38 in VN."}, "notes": ["The spectrum is that of independent particles, without local fields or spin–orbit coupling. The free electrons' damping isn't calculated, but taken as 0.1 eV. The transitions between bands are smeared by 0.1 eV, and their lifetimes, which would smooth peaks and dips, are left out.", "A reflectance is a flat surface's at normal incidence, and the colour is that of its mirror reflection in daylight. They and ε are means over polarisations. The film is free-standing and has that mean ε, and the sunlight is AM1.5G. The sphere is far smaller than the wavelength, and a value for a range is a mean over photon energy. The dip is the lowest clear local minimum from 390 to 750 nm, and its place is only rough.", "The lowest plasmon is taken as the first energy at which ε₁ rises through zero with an ε₂ under 2, or under 5 if that zero is sharp. The strongest peak of energy loss can lie far higher. Over 8 eV ε₁ often grazes zero, so the plasmon can be many eV wide, and another zero could have counted. Its energy hasn't been tested against measurement."], "structure": {"cell": {"a": 3.15, "c": 14.448}, "sites": [["Ta", "4f", "1/3", "2/3", 0.5833], ["In", "2c", "1/3", "2/3", 0.25], ["C", "2a", 0, 0, 0]], "relaxed_in": "r²SCAN", "starting_structure": "a calculated one from the Alexandria database"}, "values": {"unscreened_plasma_energy_of_free_electrons_eV": 4.56, "least_unscreened_plasma_energy_over_polarisations_eV": 3.22, "polarisation_of_plasmon_and_onset": "across c", "lowest_plasmon_eV": 18.78, "interband_onset_eV": null, "reflectance_percent": {"450 nm": 46, "550 nm": 45, "633 nm": 44, "650 nm": 45}, "permittivity_at_633_nm": {"ε1": 7.7, "ε2": 14}, "dip_in_reflectance": {"wavelength_nm": 600, "reflectance_percent": 44}, "interband_ε2": {"0.5 eV": 22, "0.75 eV": 23, "1 eV": 32, "1.25 eV": 31, "1.5 eV": 17, "2 eV": 14, "3 eV": 20, "5 eV": 11}, "colour_CIELAB": {"L*": 73, "a*": 0, "b*": -2, "C*": 2}, "sunlight_absorbed_by_an_opaque_piece_percent": 47, "daylight_through_a_10_nm_film_percent": 27, "width_of_hyperbolic_range_eV": 0.0, "absorption_of_a_small_sphere_in_water_um2_per_um3": {"400 to 700 nm": 11, "700 to 1350 nm": 6.1}, "mean_interband_ε2_from_800_to_2500_nm": 26}, "ground_state": {"method": "r²SCAN", "program": "dft", "energy_above_hull_meV_per_atom": 59, "magnetic_order": "none"}, "notes_on_the_results": {"notes": ["The free electrons' plasma energy is 4.56 eV (5.1 across c and 3.2 along c). The plasmon is given for light polarised across c, where the crystal conducts best. That polarisation's ε₁ first rises through zero at 0.94 eV, but with an ε₂ of 31 that is too damped to count as a plasmon. The lowest zero that is sharp, or has little loss, is the plasmon at 18.78 eV.", "Up to 8 eV, the mean ε₂ of the transitions between bands has local peaks of 36 at 1.1 eV, 21 at 3.0 eV and 13 at 5.8 eV. For light polarised across c, the ε₂ of the transitions between bands is already over 1 at 0.3 eV, the lowest energy that is looked at, so no onset is given. A clear window, in which it stays under 1 just above the plasmon, is looked for only where the plasmon lies under 5 eV.", "The absorption of a small sphere of it in water has no strong, clear peak between 0.5 and 5 eV, but rises to 45 μm² per μm³ by 5 eV. The sphere's plasmon needs ε₁ near −3.5 and a small ε₂.", "From 5.16 eV to 5.89 eV, ε₁ is negative for one polarisation and positive for another, and that is the widest of several such stretches. But to count as hyperbolic it has to be larger in size than ε₂ in both, and no such range is 0.05 eV wide. Within that stretch it comes nearest at 5.79 eV, where ε is −2.4 + 12i across c and 3.5 + 17i along c."]}, "run_times": {"this_property": ["r²SCAN single point with independent-particle optics (8 atoms, 588 k-points, 102 bands, k·p interpolation between the k-points): 72 s on 4 vCPUs (Intel Xeon)."]}}